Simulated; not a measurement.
{"formula": "Ag3ZrBr7", "space_group": "Cm", "property": "effective masses", "method": {"name": "r²SCAN+rVV10 without spin–orbit coupling or phonons, as the bare bands' conductivity masses, averaged over each edge's carriers at 300 K", "program": "The DFT code and BoltzTraP2 26.3.1", "known_error": "In our tests against HSE06 with spin–orbit coupling, r²SCAN's mean masses were 8% off for the electrons of 12 semiconductors and 13% off for the holes of nine, which were mostly too light."}, "notes": ["A carrier's mass is the harmonic mean over directions.", "The distance to the next band is the least at one k-point, among the states within 0.1 eV of the edge.", "Coordinates of k are in the reciprocal axes of the conventional cell.", "The remaining notes are on the crystal's structure and ground state.", "r²SCAN+rVV10 puts Cu's and Ag's filled d levels too high, so such a compound's gap is typically 1 to 2 eV too narrow, and can close."], "caution": "The crystal's structure or ground state is in some doubt; see the notes after the results.", "values": {"electron_mass_mₑ": 1.3, "electron_masses_by_direction_mₑ": {"at 6° from the normal to the bc plane": 0.91, "along b": 1.4, "at 6° from c": 2.2}, "electron_density_of_states_mass_mₑ": 2.4, "effective_density_of_conduction_states_at_300_K_per_cm3": 9.2e+19, "conduction_bottom_at": "zone-boundary point k = (0.5, 0.5, −0.5)", "distance_to_the_next_conduction_band_eV": 0.1, "hole_mass_mₑ": 1.6, "hole_masses_by_direction_mₑ": {"along b": 1.1, "at 18° from c": 1.4, "at 18° from the normal to the bc plane": 4.6}, "hole_density_of_states_mass_mₑ": 1.7, "effective_density_of_valence_states_at_300_K_per_cm3": 5.6e+19, "valence_top_at": "zone-boundary point k = (1, 0, 0)", "distance_to_the_next_valence_band_eV": 0.44}, "structure": {"cell": {"a": 14.615, "b": 7.615, "c": 7.422, "beta": 128.4}, "sites": [["Ag", "2a", 0, 0, 0], ["Ag", "4b", 0.2579, 0.1964, 0.9727], ["Zr", "2a", 0.6359, 0, 0.2765], ["Br", "2a", 0.0717, 0, 0.7545], ["Br", "2a", 0.749, 0, 0.7507], ["Br", "2a", 0.5304, 0, 0.8517], ["Br", "4b", 0.2771, 0.2479, 0.3745], ["Br", "4b", 0.4923, 0.239, 1.2508]], "relaxed_in": "r²SCAN+rVV10", "starting_structure": "a calculated one from the Alexandria database"}, "ground_state": {"method": "r²SCAN+rVV10", "program": "dft", "energy_above_hull_meV_per_atom": 49, "magnetic_order": "none"}, "notes_on_the_results": {"notes": ["The remaining notes are on the crystal's structure and ground state.", "The crystal's relaxation moved far from the starting structure."]}, "run_times": {"this_property": ["r²SCAN+rVV10 single point with band energies, 5 runs (11 atoms, 3×3×3 k-mesh): from 12 s (bands at 55 k-points) to 52 s (bands at 292 k-points) on 16 vCPUs (Intel Xeon), summing to 3.4 min.", "BoltzTraP2, band interpolation and Boltzmann transport (11 atoms, 5 bands, 577 irreducible k-points): 7 s on 4 vCPUs (AMD EPYC).", "Together these used 55 vCPU-minutes."]}}